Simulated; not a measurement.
{"formula": "VCr3Mn2", "space_group": "Cm", "property": "magnetic moments under pressure", "method": {"name": "r²SCAN, from cells of slightly less and more volume with the shape and atoms relaxed, at 0 K", "program": "dft", "known_error": "In our tests of r²SCAN on three strongly magnetic metals, the net moment's fall with pressure was within 12% of the measured one in two of them, but three times too small in YFe₂, and in 29 crystals whose d ln m/d ln V was 1 or more, another meta-GGA found no magnetic order in half, and typically differed by a factor of two in the rest."}, "notes": ["r²SCAN can give V, Cr or Mn moments that are too large, or that the real metal lacks, and may then make it far too soft. In one test, on ten metals in which a third or more of the atoms were of those elements and had at least 1 μB, three bulk moduli were 24 to 43% below the measured ones, and the rest within 18%.", "The remaining notes are on the crystal's structure and ground state.", "r²SCAN puts the magnetic metals Cr, Fe and Co too low in energy beside many of their compounds, so one that has been made can seem unstable, most of all where that element is among its competing phases.", "r²SCAN can give a metal moments that are too large, or that the real one lacks, and can choose the wrong order.", "r²SCAN's large moments on Cr or Mn made several metals' volumes over 5% too large in our tests."], "values": {"log_moment_slope_with_log_volume": 1.44, "hydrostatic_bulk_modulus_GPa": 81.9}, "structure": {"cell": {"a": 9.036, "b": 4.224, "c": 5.2, "beta": 125.55}, "sites": [["V", "2a", 0, 0, 0], ["Cr", "2a", 0.0007, 0, 0.5005], ["Cr", "2a", 0.3338, 0, 0.9974], ["Cr", "2a", 0.3327, 0, 0.4946], ["Mn", "2a", 0.6649, 0, 0.9997], ["Mn", "2a", 0.6685, 0, 0.5032]], "relaxed_in": "r²SCAN", "starting_structure": "a calculated one from the Alexandria database"}, "ground_state": {"method": "r²SCAN", "program": "dft", "energy_above_hull_meV_per_atom": 71, "magnetic_order": "antiferromagnetic"}, "notes_on_the_results": {"notes": ["With 2% less and more volume (steps of 0.02 in ln V), and the shape and atoms relaxed, in the same magnetic order, the pressure changes by +1.56 and −1.71 GPa, which is a bulk modulus of 81.9 GPa. Each 1% of volume changes a by 0.33%, b by 0.34% and c by 0.34%, and the angles too.", "The integral of the spin density's size, which is 2.95 μB per atom, changes by −3.12% when squeezed and by +2.64% when stretched, so d ln m/d ln V is 1.44."]}, "run_times": {"this_property": ["r²SCAN relaxation in a fixed cell, 9 runs (12 atoms, 540 k-points, spin-polarised): from 18 s (1 step) to 1.9 min (4 steps) on 16 vCPUs, summing to 11 min."]}}